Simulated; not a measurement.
{"formula": "Y2MgMnO6", "space_group": "C2/m", "property": "surface energy and band edges", "of": {"face": "(3 1 -1)", "termination": "2 O, with O at 0.71 Å beneath it as cut"}, "method": {"name": "r²SCAN+U (U = 1.7 eV on Mn) on a slab, with HSE06 for the band edges that are marked so", "program": "dft", "known_error": "Magnets with a gap are untested, and on ten faces of other crystals ionisation energies were on average 0.8 eV too low in r²SCAN and 0.4 eV off in HSE06, and up to 1.7 and 1.1 too low. No slab in those tests had a U."}, "notes": ["The slab was started in the crystal's magnetic order, and no other was tried at the face.", "The band edges are the crystal's own, and leave out the face's states in the gap.", "The moments are sizes, for each element's outermost atoms, however deep those lie. Each is within a sphere whose radius is about 0.4 of its atom's shortest bond, so a change in that bond at the face changes the value by that alone.", "The cut breaks 9.8 Y–O (2.32 to 2.74 Å), 4.9 Mg–O (2.08 Å) and 4.9 Mn–O (1.88 Å) bonds per nm², for the two new faces together.", "With a U, the d or f electrons at a face may have several states, and no other was sought.", "The slab is bare and stoichiometric. A learned potential (PET-OMat) chose its cut and starting positions, from which r²SCAN+U relaxed it, with its middle held. A reconstruction may have been missed.", "The remaining notes are on the crystal's structure and ground state.", "In our tests on oxides, the gap in r²SCAN with a U missed measured ones by 0.5 eV on average, and was about as often too wide as too narrow.", "r²SCAN+U can choose the wrong magnetic order, or give one to a crystal that really has none."], "caution": "Some of these results are doubtful; see the notes after them.", "structure": {"cell": {"a": 9.269, "b": 5.312, "c": 5.358, "beta": 124.35}, "sites": [["Y", "4i", 0.2486, 0, 0.7279], ["Mg", "2a", 0, 0, 0], ["Mn", "2d", 0, 0.5, 0.5], ["O", "4i", 0.2624, 0, 0.1562], ["O", "8j", 0.0608, 0.2553, 0.3206]], "relaxed_in": "r²SCAN+U (U = 1.7 eV on Mn)", "starting_structure": "a calculated one from the Alexandria database", "slab": {"atoms": 60, "thickness_A": 16.0, "surface_cell": {"a": 5.41, "b": 7.54, "gamma": 89.2}}}, "values": {"surface_energy_J_per_m2": 1.37, "ionisation_energy_eV": 6.81, "electron_affinity_eV": 3.69, "ionisation_energy_hse06_eV": 7.47, "electron_affinity_hse06_eV": 3.25, "gap_at_face_eV": 1.86, "filled_surface_states_above_valence_top_eV": 0.39, "empty_surface_states_below_conduction_bottom_eV": 0.87, "tensile_surface_stress_averaged_over_directions_N_per_m": 0.8, "outer_atoms_move_out_from_slab_middle_A": {"O": -0.13}, "moment_within_spheres_of_topmost_atoms_μB": {"Mn": 2.47}, "their_moment_within_spheres_in_the_crystal_μB": {"Mn": 2.57}}, "ground_state": {"method": "r²SCAN+U", "program": "dft", "energy_above_hull_meV_per_atom": 49, "magnetic_order": "antiferromagnetic"}, "notes_on_the_results": {"notes": ["The surface stress isn't converged with thickness: a thinner slab gives 1.1 N/m.", "The remaining notes are on the crystal's structure and ground state.", "The crystal lies 49 meV per atom above another structure of this formula, one from Alexandria in space group P2_1/c."]}, "run_times": {"this_property": ["The learned potential PET-OMat, first guess at the structure, which DFT may not use (20 atoms): 10 s on 4 vCPUs (AMD EPYC).", "The learned potential PET-OMat, screening and relaxations of candidate slabs, 4 runs: from 74 s (at most 96 atoms, 1 face) to 9.4 min (at most 200 atoms, 4 faces) on 16 vCPUs, summing to 18 min.", "r²SCAN+U relaxation in a fixed cell, 6 runs (spin-polarised, cell with vacuum): from 48 s (60 atoms, 6 k-points, 5 steps) to 3.8 min (100 atoms, 6 k-points, 7 steps) on 16 vCPUs, summing to 12 min.", "r²SCAN+U single point, 12 runs (spin-polarised): from 11 s (20 atoms, 60 k-points) to 3.0 min (100 atoms, 12 k-points, cell with vacuum) on 16 vCPUs (Intel Xeon), summing to 12 min.", "r²SCAN+U single point with band energies, 3 runs (12 k-points, spin-polarised, cell with vacuum): from 2.6 min (60 atoms, bands at 29 k-points) to 7.8 min (100 atoms, bands at 22 k-points) on 16 vCPUs (Intel Xeon), summing to 13 min.", "r²SCAN+U single point with band energies, 2 runs (20 atoms, bands at 1 k-point, spin-polarised): 24 s (24 k-points) and 29 s (32 k-points) on 4 vCPUs (Intel Xeon).", "HSE06 single point with band energies (20 atoms, 24 k-points, bands at 2 k-points, spin-polarised): 42 s on 16 vCPUs (Intel Xeon).", "HSE06 single point, 3 runs (6 k-points, spin-polarised, cell with vacuum): from 2.9 min (40 atoms) to 5.9 min (60 atoms) on 16 vCPUs (Intel Xeon), summing to 12 min.", "Together these used 18 vCPU-hours.", "These runs were for 3 cuts of its faces together."]}}